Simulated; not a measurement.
{"formula": "MgNi2O4", "space_group": "Cm", "property": "magnetic ordering temperature, exchange couplings and magnons", "method": {"name": "r²SCAN+U (U = 2.4 eV on Ni) fit to collinear orders' energies, with a classical Monte Carlo", "program": "The DFT code and UppASD 6.0.2", "known_error": "On oxides and fluorides with a U it was mostly too low, and came within a quarter of the measured ordering temperature for 7 of 9 in our first test but only 1 of 11 in a second, where it gave 0.1 to 2 times the measured one, and it was far too high for a ferromagnetic iodide."}, "notes": ["The couplings are from the energies of collinear orders, with the relaxed crystal held. 42 runs were made, in cells of up to 28 atoms. The k-meshes have 64 to 125 points.", "The Curie–Weiss temperature is much rougher than an ordering temperature, and can have the wrong sign where couplings compete.", "A coupling's neighbours are the number of such pairs that an atom of its first site has, on average.", "With a U the couplings and magnons may still be too strong. Classical spins order too low, which can hide that in the temperature.", "An element's sites are numbered as they come in the structure.", "The remaining notes are on the crystal's structure and ground state.", "In our tests on oxides of divalent Mn or Ni, the gap in r²SCAN with a U was mostly too narrow, by up to 1.8 eV.", "r²SCAN+U can choose the wrong magnetic order, or give one to a crystal that really has none.", "With a U, an order of the d orbitals can distort a crystal far more than it really does."], "values": {"curie_temperature_K": 63, "mean_field_temperature_K": 100, "curie_weiss_temperature_K": -49, "model_keeps_the_order": true, "magnon_bandwidth_meV": 70, "mean_spins_with_what_they_induce_μB": {"Ni2": 2.0, "Ni3": 1.0}, "chief_couplings": [{"pair": "Ni3–Ni3", "distance_Å": 2.88, "neighbours": 1, "spins": "parallel", "J_meV": 4.3}, {"pair": "Ni3–Ni3", "distance_Å": 2.9, "neighbours": 1, "spins": "parallel", "J_meV": 1.5}, {"pair": "Ni3–Ni3", "distance_Å": 5.03, "neighbours": 2, "spins": "parallel", "J_meV": -0.21}, {"pair": "Ni3–Ni3", "distance_Å": 5.03, "neighbours": 2, "spins": "parallel", "J_meV": 0.09}, {"pair": "Ni3–Ni3", "distance_Å": 5.78, "neighbours": 2, "spins": "parallel", "J_meV": 1.3}, {"pair": "Ni3–Ni3", "distance_Å": 5.81, "neighbours": 2, "spins": "parallel", "J_meV": 1.2}, {"pair": "Ni3–Ni3", "distance_Å": 5.81, "neighbours": 2, "spins": "parallel", "J_meV": 1.1}, {"pair": "Ni3–Ni3", "distance_Å": 5.81, "neighbours": 2, "spins": "parallel", "J_meV": 0.8}, {"pair": "Ni3–Ni3", "distance_Å": 5.81, "neighbours": 2, "spins": "parallel", "J_meV": 0.13}, {"pair": "Ni3–Ni3", "distance_Å": 6.5, "neighbours": 2, "spins": "parallel", "J_meV": 0.14}, {"pair": "Ni3–Ni3", "distance_Å": 6.5, "neighbours": 2, "spins": "parallel", "J_meV": 0.11}, {"pair": "Ni2–Ni3", "distance_Å": 3.33, "neighbours": 2, "spins": "opposed", "J_meV": 0.8}, {"pair": "Ni2–Ni3", "distance_Å": 3.39, "neighbours": 2, "spins": "opposed", "J_meV": -2.4}, {"pair": "Ni2–Ni3", "distance_Å": 3.5, "neighbours": 2, "spins": "opposed", "J_meV": -10.2}, {"pair": "Ni2–Ni3", "distance_Å": 5.26, "neighbours": 2, "spins": "opposed", "J_meV": -0.5}, {"pair": "Ni2–Ni3", "distance_Å": 5.35, "neighbours": 2, "spins": "opposed", "J_meV": -0.07}, {"pair": "Ni2–Ni3", "distance_Å": 6.65, "neighbours": 2, "spins": "opposed", "J_meV": 0.08}, {"pair": "Ni2–Ni2", "distance_Å": 5.78, "neighbours": 2, "spins": "parallel", "J_meV": -0.28}, {"pair": "Ni2–Ni2", "distance_Å": 5.8, "neighbours": 4, "spins": "parallel", "J_meV": -0.42}, {"pair": "Ni2–Ni2", "distance_Å": 5.8, "neighbours": 4, "spins": "parallel", "J_meV": 0.09}]}, "structure": {"cell": {"a": 10.057, "b": 5.781, "c": 5.823, "beta": 125.26}, "sites": [["Mg", "2a", 0, 0, 0], ["Mg", "2a", 0.3778, 0, 0.1528], ["Ni", "2a", 0.0017, 0, 0.4996], ["Ni", "2a", 0.6225, 0, 0.8559], ["Ni", "4b", 0.2493, 0.249, 0.5002], ["O", "2a", 0.2309, 0, 0.7374], ["O", "2a", 0.2434, 0, 0.2898], ["O", "2a", 0.7547, 0, 0.7121], ["O", "2a", 0.7732, 0, 0.2621], ["O", "4b", 0.0182, 0.226, 0.2845], ["O", "4b", 0.4826, 0.2719, 0.7119]], "relaxed_in": "r²SCAN+U (U = 2.4 eV on Ni)", "starting_structure": "a calculated one from the Alexandria database"}, "ground_state": {"method": "r²SCAN+U", "program": "dft", "energy_above_hull_meV_per_atom": 54, "magnetic_order": "ferrimagnetic"}, "notes_on_the_results": {"notes": ["They are fitted to E = −Σ J e·e over pairs of unit vectors, so a positive J favours parallel spins. There are 24 couplings, out to 6.7 Å, which take in those of longer bonds. Of the couplings, 4 are too small to tell from none, and taken as none. The fit misses the energies by 0.06 meV per spin, where those energies span 23 meV per spin.", "All of one atom's couplings add up to: Ni2 +22.8, Ni3 +27.3 meV. In such a sum each counts as positive where it favours this order. In the model, parallel spins lie 16 meV per spin above this order, with the structure held.", "In the model this order is stable against every small turn, so no spiral, canting or other order lies lower.", "The magnons are from linear spin-wave theory without anisotropy, and long waves travel at 11 km/s in the fastest direction and 6.6 in the slowest.", "With the same couplings, quantum spins that all had one S would have mean-field and Curie–Weiss temperatures (S + 1)/S times as large as these classical ones. But the model's moments differ in size, and if the real spins do too, no such factor holds.", "The remaining notes are on the crystal's structure and ground state.", "The crystal's relaxation began in space group R3m with 14 atoms in the primitive cell, and didn't keep that symmetry.", "Another structure of this formula, one from our own calculations in space group Imma, lies 50 meV per atom below the crystal."]}, "run_times": {"this_property": ["r²SCAN+U single point, 2 runs (14 atoms, 5×5×5 k-mesh, spin-polarised): 47 to 48 s each on 4 vCPUs (AMD EPYC).", "r²SCAN+U single point, 40 runs (spin-polarised): from 20 s (14 atoms, 5×5×5 k-mesh) to 68 s (28 atoms, 72 k-points) on 16 vCPUs (AMD EPYC), summing to 26 min.", "UppASD, classical Heisenberg Monte Carlo temperature scan with the model's ground state and spin waves (3 spins and 37 couplings per cell, supercells of some thousands of spins): 22 s on 16 vCPUs (AMD EPYC).", "Together these used 7.2 vCPU-hours."]}}